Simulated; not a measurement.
{"formula": "Sr2Zn2O2SeS", "space_group": "P3m1", "property": "point defect", "of": {"defect": "O vacancy", "site": ["O", "1c", "2/3", "1/3", 0.9369]}, "method": {"name": "DD-RSH-CAM supercell at one k-point, with the atoms held where r²SCAN left them after a search in PBEsol, and corrected for its size", "program": "VASP 6.6.1, with our DFT code for the band gap and the permittivities, and pydefect 0.10.1 for the correction", "known_error": "Seven anion vacancies' levels were 0.2 eV from measured ones on average."}, "notes": ["In our tests on nine oxides of Zn, Cd or main-group metals, DD-RSH-CAM's gap was always wider than the measured one, by 0.7 eV on average. So this gap may be too wide, and levels may lie nearer one edge or both than is given.", "The remaining notes are on the crystal's structure and ground state.", "The gap in r²SCAN is typically 20 to 30% too narrow, by our tests."], "caution": "Some of these results are doubtful; see the notes after them.", "values": {"host_band_gap_eV": 3.99, "stable_charges": [2, 1, 0], "further_charges_may_be_stable": true, "transition_levels": [{"charges": "+2/+1", "above_valence_band_eV": 1.83, "below_conduction_band_eV": 2.16}, {"charges": "+1/0", "above_valence_band_eV": 2.3, "below_conduction_band_eV": 1.69}]}, "structure": {"cell": {"a": 3.968, "c": 11.684}, "sites": [["Sr", "1a", 0, 0, 0], ["Sr", "1b", "1/3", "2/3", 0.4887], ["Zn", "1c", "2/3", "1/3", 0.2643], ["Zn", "1c", "2/3", "1/3", 0.7754], ["O", "1c", "2/3", "1/3", 0.4257], ["O", "1c", "2/3", "1/3", 0.9369], ["Se", "1a", 0, 0, 0.6931], ["S", "1b", "1/3", "2/3", 0.1945]], "relaxed_in": "r²SCAN", "starting_structure": "a calculated one from the Open Quantum Materials Database"}, "ground_state": {"method": "r²SCAN", "program": "our DFT code", "energy_above_hull_meV_per_atom": 3, "magnetic_order": "none"}, "notes_on_the_results": {"notes": ["Charges from +2 to 0 were calculated, in a supercell of 56 atoms whose images lie 10.5 Å apart. There, at one mean-value k-point, away from Γ, VASP relaxed six defect structures with PBEsol, and then, with r²SCAN, the best at each charge that the defect held. A relaxation stops, often at its first step in the second functional, once it is predicted to gain under 4 meV more in the first or 8 meV in the second, and that gain is counted. One that runs out of steps may have up to 50 meV left. The size correction (after Kumagai and Oba) uses a static permittivity of 9.2 to 10.9 by axis. Of two sites it is on the one that is lowest at a charge of +2, by 0.07 eV in PBEsol. Its other charges were started only there, and on another site its levels may differ.", "VASP then ran DD-RSH-CAM on three of the defect's structures and on the perfect cell, with the atoms held. Those are the states that were stable in r²SCAN or might become so, and the hybrid hasn't tested any other charge. The valence-band top is the perfect cell's highest level, moved by r²SCAN's step from its k-point to the true top, and the gap of 4.0 eV is DD-RSH-CAM's by our DFT code. DD-RSH-CAM's share of exact exchange falls from 100% at short range to 22% at long range, which is the inverse of the crystal's electronic permittivity, and is half way between at 0.4 Å.", "As the Fermi level rises through the gap, the defect's charge goes from +2 to +1, then 0. (+2/+1) lies 1.83 eV above the valence-band top and 2.16 eV below the conduction-band bottom. (+1/0) lies 2.30 eV above the valence-band top and 1.69 eV below the conduction-band bottom. No negative state was found to be stable in the gap.", "Counting from the valence-band top, the study from r²SCAN's energies, in HSE06's gap of 3.1 eV, has (+2/+1) at 1.15 eV; (+1/0) at 1.56 eV. That puts (+2/+1) 1.95 eV and (+1/0) 1.54 eV below HSE06's conduction-band bottom.", "At a charge of +2, its nearest Zn (at first 1.89 Å away) moves about 0.65 Å outwards. At a charge of +1, with one unpaired electron and 38% of the atoms' spin on one Zn, its nearest Zn (at first 1.89 Å away) moves about 0.05 Å inwards. At a charge of 0, its nearest Zn (at first 1.89 Å away) moves about 0.45 Å inwards.", "No run was made at a negative charge, since the search stops where PBEsol shows no level of the defect's own for more electrons, so such a state isn't ruled out."]}, "run_times": {"this_property": ["Our DFT code, r²SCAN DFPT permittivity and Born charges with their ground state (8 atoms, 144 k-points, further k-points of its own for the field's response): 23 s on 16 vCPUs (AMD EPYC).", "Our DFT code, RPA@r²SCAN dielectric matrix at one q-point with its ground state (8 atoms, 4 k-points, 665 empty bands, 150 eV screening cutoff): 10 s on 16 vCPUs (AMD EPYC).", "Our DFT code, DD-RSH-CAM single point (8 atoms, 72 k-points): 36 s on 16 vCPUs (AMD EPYC).", "Our DFT code, r²SCAN single point (8 atoms, 72 k-points): 7 s on 4 vCPUs (AMD EPYC).", "Our DFT code, HSE06 single point (8 atoms, 72 k-points): 36 s on 16 vCPUs (AMD EPYC).", "Our DFT code, r²SCAN single point with band energies (8 atoms, 144 k-points, bands at 4 k-points): 7 s on 4 vCPUs (AMD EPYC).", "Our DFT code, r²SCAN DFPT Γ-point phonons, permittivity and Born charges with their ground state (8 atoms, 144 k-points, further k-points of its own for the field's response): 40 s on 16 vCPUs (AMD EPYC).", "pydefect, finite-size charge corrections, 9 runs: 2 to 3 s each on 4 vCPUs (AMD EPYC), summing to 20 s.", "Its runs, timed or not, include those on the perfect crystal, and the semilocal search for the defect's structures."]}}